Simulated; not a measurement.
{"formula": "VP2O7", "space_group": "P-1", "property": "electric field gradients and quadrupole couplings", "method": {"name": "r²SCAN+U (U = 1 eV on V)", "program": "dft", "known_error": "In our tests on 74 crystals, none a known magnet or with a U, 83 quadrupole couplings lay typically 10% from the measured ones, but small ones can be far off, and in four salts with nearly degenerate d orbitals Fe's Mössbauer splittings were mostly 1.6 to 3 times too large."}, "notes": ["The gradients are for atoms at rest. Vzz is the tensor's principal value of largest size. A coupling is the size of eQVzz/h, for the isotope's tabulated quadrupole moment Q (Stone, IAEA, INDC(NDS)-0833, 2021). A site's number counts its element's sites in the structure's order.", "The gradients are those of the magnetic state, whose order, uneven filling of the orbitals or slight distortion can give a site a gradient or an asymmetry that the structure's symmetry forbids. Where it makes a site's atoms differ, the largest is given. An NQR line leaves out the hyperfine field of that order, which would split it.", "The remaining notes are on the crystal's structure and ground state.", "r²SCAN+U can choose the wrong magnetic order, or give one to a crystal that really has none.", "A U can give moments to a compound with one d electron that really has none, as it does the metal SrVO₃, and VO₂, whose ions really pair."], "caution": "The crystal's structure or ground state is in some doubt; see the notes after the results.", "structure": {"cell": {"a": 6.095, "b": 6.15, "c": 7.891, "alpha": 103.02, "beta": 95.69, "gamma": 104.07}, "sites": [["V", "2i", 0.1956, 0.3652, 0.2231], ["P", "2i", 0.0371, 0.8161, 0.1907], ["P", "2i", 0.2525, 0.5134, 0.6662], ["O", "2i", 0.1277, 0.2564, 0.6718], ["O", "2i", 0.1227, 0.6736, 0.7611], ["O", "2i", 0.1228, 0.2159, 0.979], ["O", "2i", 0.1637, 0.0675, 0.2742], ["O", "2i", 0.1959, 0.6605, 0.1721], ["O", "2i", 0.2588, 0.5186, 0.4781], ["O", "2i", 0.4936, 0.5764, 0.773]], "relaxed_in": "r²SCAN+U (U = 1 eV on V)", "starting_structure": "a calculated one from the Open Quantum Materials Database"}, "values": {"sites": {"V": {"Vzz_1e21_V_per_m2": 8.19, "asymmetry": 0.26, "Vzz_axis": "at 13° to its shortest bond (to O)", "isotope": "51V", "quadrupole_coupling_size_MHz": 10.3, "highest_NQR_line_MHz": 2.19}, "P1": {"Vzz_1e21_V_per_m2": 5.15, "asymmetry": 0.35}, "P2": {"Vzz_1e21_V_per_m2": 4.16, "asymmetry": 0.61}, "O1": {"Vzz_1e21_V_per_m2": 12.9, "asymmetry": 0.49, "isotope": "17O", "quadrupole_coupling_size_MHz": 8.0, "highest_NQR_line_MHz": 2.3}, "O2": {"Vzz_1e21_V_per_m2": 9.35, "asymmetry": 0.28, "isotope": "17O", "quadrupole_coupling_size_MHz": 5.78, "highest_NQR_line_MHz": 1.71}, "O3": {"Vzz_1e21_V_per_m2": 10.0, "asymmetry": 0.4, "isotope": "17O", "quadrupole_coupling_size_MHz": 6.2, "highest_NQR_line_MHz": 1.8}, "O4": {"Vzz_1e21_V_per_m2": 9.83, "asymmetry": 0.24, "isotope": "17O", "quadrupole_coupling_size_MHz": 6.08, "highest_NQR_line_MHz": 1.8}, "O5": {"Vzz_1e21_V_per_m2": 9.65, "asymmetry": 0.45, "isotope": "17O", "quadrupole_coupling_size_MHz": 5.97, "highest_NQR_line_MHz": 1.73}, "O6": {"Vzz_1e21_V_per_m2": 10.2, "asymmetry": 0.08, "isotope": "17O", "quadrupole_coupling_size_MHz": 6.32, "highest_NQR_line_MHz": 1.89}, "O7": {"Vzz_1e21_V_per_m2": 9.45, "asymmetry": 0.07, "isotope": "17O", "quadrupole_coupling_size_MHz": 5.85, "highest_NQR_line_MHz": 1.75}}}, "ground_state": {"method": "r²SCAN+U", "program": "dft", "energy_above_hull_meV_per_atom": 0, "magnetic_order": "ferromagnetic"}, "notes_on_the_results": {"notes": ["By Löwdin's projections, V's d orbitals hold 3.02 electrons, and dxy + dx²−y² − (dxz + dyz)/2 − dz² is +0.62, with z along the axis of Vzz. These counts move charge from anions to cations, so they compare only between sites with like neighbours, and to about 0.03 electron. A positive imbalance makes Vzz more positive, but uneven p orbitals, which aren't counted, often outweigh it.", "The remaining notes are on the crystal's structure and ground state.", "The electrons with a U may settle in several states, and this is the lowest that a search found in this cell."]}, "run_times": {"this_property": ["r²SCAN+U single point with electric field gradients (20 atoms, 192 k-points, spin-polarised): 54 s on 16 vCPUs (Intel Xeon).", "r²SCAN+U single point (20 atoms, 192 k-points, spin-polarised): 1.9 min on 16 vCPUs (Intel Xeon).", "Together these used 44 vCPU-minutes."]}}